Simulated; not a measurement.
{"pair": "Al–Zr", "atomic_numbers": [13, 40], "series": ["Short-range repulsion between Al and another atom", "Short-range repulsion between Zr and another atom"], "about": "The energy of two neutral atoms as they're pushed together, over that of the separate atoms in the same method. It sets how an ion scatters and slows in plasma etching, sputtering and implantation. Each value is that of the lowest electronic state found with the nuclei at rest. A real collision can be too fast to stay in that state, and can eject electrons, and in a solid the neighbours change the last few eV.", "method": "All-electron calculations in PySCF, spin-unrestricted, with scalar relativity (spin-free X2C), Gaussian nuclei, density fitting and no spin–orbit coupling. The basis is Dyall's uncontracted all-electron triple-zeta one, to which we added even-tempered diffuse functions, and d and f functions in its gaps. It has no counterpoise correction. Of the functionals, r²SCAN is the main one, and only ωB97M-V has a term for dispersion.", "search": "At each distance r²SCAN searched the spins and the numbers of filled σ, π, δ and φ orbitals, in the like double-zeta basis, with real orbitals and the symmetry C2v. It moved one electron at a time, tried the neighbouring distances' configurations and orbitals, and tried opposite spins on the two atoms. The other methods ranked up to twelve of its configurations within 2 eV of its lowest, in that basis. Its own lowest few and each of theirs were then run in the triple-zeta basis, where each method gives its lowest. They all start from r²SCAN's orbitals, so they can miss a state that it puts higher or lacks, as where Hartree–Fock would part the two spins further, or slide into another of the same symmetry. No solution's stability was tested, so one may be a saddle point, and too high. For each free atom, up to eight within 2 eV were run in every method. A d-block atom was also run from every high-spin filling of its s and d orbitals, and of their hybrids. Under about 100 eV, Hartree–Fock then made a like search of its own for the pair, and gives the lower of its two results. MP2 and CCSD(T) weren't run on that search's states.", "correlated_methods": "CCSD(T) is unrestricted MP2 in the triple-zeta basis, plus the difference between CCSD(T) and MP2 in the double-zeta one, without its highest empty orbitals. For the pair it's the lowest over the configurations that are lowest in r²SCAN, ωB97M-V or MP2. A run with an amplitude over 0.6 has broken down, and isn't counted, for the pair or for an atom. CCSD(T) also needs the same Hartree–Fock determinant in both bases. So under 100 eV it isn't given where a jump in the difference between their MP2 correlation energies suggests otherwise, as at about 0.2% of points. MP2 and CCSD(T) correlate the outer 33 of the 53 electrons, and are given only at distances where a gap still lies between those and the rest. In MP2 tests of four heavy pairs that freeze shallow shells, that raised the repulsion by up to 4% at 20 to 110 eV, and by up to 16% at a few eV.", "formulas": "ZBL, Kr–C and Molière aren't calculations of this pair. They're the general screened Coulomb formulas that simulators of sputtering and implantation use, with the last two on Firsov's screening length, as in SDTrimSP's manual (Mutzke et al., report IPP 2019-02).", "numerical_checks": "A sample of 89 pairs was searched again, about twice as widely. Atoms with open d shells are the hardest to search, and there is one such atom in 39 of those pairs, and two in 14. Of the sample's 1845 distances, the second search was over 0.05 eV lower at 5 (at worst by 0.08 eV, for Mg–La at 2.2 Å, or 4% of its energy of 2.11 eV), and the first at 4 (at worst by 0.12 eV, for Br–Zr at 2 Å, or 7.1% of its energy of -1.67 eV). At 24 test geometries of 12 pairs, a much finer grid, exact integrals on the same density, and dropping fewer nearly dependent functions each moved r²SCAN's repulsion by at most 0.004 eV, and at most 0.7%.", "lab_check": "This sort of pair hasn't been checked against measurements, which we have only for pairs of noble gases. Pairs of noble gases missed our check against 26 curves of 14 pairs, which were fitted to the scattering of fast beams between 1954 and 1974, and mostly come from one review (Leonas, Sov. Phys. Usp. 15, 266 (1973)). At the middles of those curves, from 0.4 to 78 eV, r²SCAN's closest approach is off by a mean 5.4% (the mark was 5%, the signed mean is +3.7% and the worst 13%), CCSD(T)'s by 5.4% and the ZBL formula's by 9.7%. In its changes between pairs, of a mean 0.61 Å, r²SCAN is off by 21% (the mark was a third), with the right sign in 219 of the 222 over 0.1 Å.", "doubts": ["CCSD(T) puts the free Zr atom's configuration that is lowest in r²SCAN 0.7 eV over another. So the two methods' curves end in unlike atoms, and r²SCAN's last few eV are less sure, as are the formulas' errors against them.", "Some of these results are doubtful; see the notes after them."], "free_atoms_in_r²SCAN": {"Al": {"spin": 1, "highest_filled_level_eV": -3.33}, "Zr": {"spin": 4, "highest_filled_level_eV": -3.19, "spin_in_other_methods": {"LDA": 2, "ωB97M-V": 2, "Hartree–Fock": 2, "MP2": 2, "CCSD(T)": 2}}}, "energies_eV": [{"distance_Å": 0.2, "r²SCAN": 9723.3, "LDA": 9705.5, "PBE0": 9720.3, "ωB97M-V": 9724.9, "Hartree–Fock": 9737.4, "ZBL": 9520.1, "Kr–C": 9470.1, "Molière": 9183.0}, {"distance_Å": 0.25, "r²SCAN": 5995.1, "LDA": 5980.5, "PBE0": 5992.6, "ωB97M-V": 5996.2, "Hartree–Fock": 6006.5, "MP2": 5998.1, "CCSD(T)": 6000.0, "ZBL": 5896.3, "Kr–C": 5923.7, "Molière": 5858.7}, {"distance_Å": 0.3, "r²SCAN": 3903.8, "LDA": 3891.6, "PBE0": 3901.7, "ωB97M-V": 3904.8, "Hartree–Fock": 3912.9, "MP2": 3905.5, "CCSD(T)": 3907.1, "ZBL": 3863.4, "Kr–C": 3920.4, "Molière": 3990.7}, {"distance_Å": 0.35, "r²SCAN": 2679.6, "LDA": 2668.7, "PBE0": 2677.9, "ωB97M-V": 2680.6, "Hartree–Fock": 2688.2, "MP2": 2680.9, "CCSD(T)": 2682.5, "ZBL": 2639.3, "Kr–C": 2700.2, "Molière": 2845.8}, {"distance_Å": 0.4, "r²SCAN": 1924.8, "LDA": 1914.8, "PBE0": 1923.4, "ωB97M-V": 1925.7, "Hartree–Fock": 1933.7, "MP2": 1926.0, "CCSD(T)": 1927.7, "ZBL": 1862.8, "Kr–C": 1916.7, "Molière": 2097.1}, {"distance_Å": 0.45, "r²SCAN": 1422.2, "LDA": 1413.3, "PBE0": 1421.1, "ωB97M-V": 1423.1, "Hartree–Fock": 1431.1, "MP2": 1423.2, "CCSD(T)": 1425.0, "ZBL": 1349.8, "Kr–C": 1393.7, "Molière": 1582.9}, {"distance_Å": 0.5, "r²SCAN": 1052.4, "LDA": 1045.4, "PBE0": 1051.5, "ωB97M-V": 1053.3, "Hartree–Fock": 1058.6, "MP2": 1052.5, "CCSD(T)": 1053.8, "ZBL": 999.5, "Kr–C": 1033.7, "Molière": 1216.3}, {"distance_Å": 0.6, "r²SCAN": 587.4, "LDA": 582.0, "PBE0": 586.6, "ωB97M-V": 587.5, "Hartree–Fock": 591.3, "MP2": 586.5, "CCSD(T)": 587.3, "ZBL": 576.8, "Kr–C": 596.7, "Molière": 746.0}, {"distance_Å": 0.7, "r²SCAN": 354.1, "LDA": 349.6, "PBE0": 353.4, "ωB97M-V": 354.1, "Hartree–Fock": 357.8, "MP2": 353.4, "CCSD(T)": 354.1, "ZBL": 350.6, "Kr–C": 362.3, "Molière": 473.5}, {"distance_Å": 0.8, "r²SCAN": 229.9, "LDA": 226.0, "PBE0": 229.4, "ωB97M-V": 229.9, "Hartree–Fock": 233.9, "MP2": 229.6, "CCSD(T)": 230.1, "ZBL": 221.5, "Kr–C": 228.6, "Molière": 307.7}, {"distance_Å": 0.9, "r²SCAN": 155.7, "LDA": 152.7, "PBE0": 155.5, "ωB97M-V": 156.2, "Hartree–Fock": 159.7, "MP2": 156.1, "CCSD(T)": 156.6, "ZBL": 144.2, "Kr–C": 148.6, "Molière": 203.3}, {"distance_Å": 1.0, "r²SCAN": 106.0, "LDA": 103.2, "PBE0": 105.7, "ωB97M-V": 106.4, "Hartree–Fock": 109.1, "MP2": 106.2, "CCSD(T)": 106.8, "ZBL": 96.1, "Kr–C": 98.86, "Molière": 136.1}, {"distance_Å": 1.1, "r²SCAN": 70.98, "LDA": 68.48, "PBE0": 70.7, "ωB97M-V": 71.28, "Hartree–Fock": 74.28, "MP2": 71.1, "CCSD(T)": 71.67, "ZBL": 65.37, "Kr–C": 66.95, "Molière": 92.0}, {"distance_Å": 1.2, "r²SCAN": 46.75, "LDA": 44.51, "PBE0": 46.5, "ωB97M-V": 46.84, "Hartree–Fock": 50.22, "MP2": 46.77, "CCSD(T)": 47.29, "ZBL": 45.26, "Kr–C": 45.99, "Molière": 62.74}, {"distance_Å": 1.3, "r²SCAN": 30.65, "LDA": 28.73, "PBE0": 30.46, "ωB97M-V": 30.73, "Hartree–Fock": 33.81, "MP2": 30.66, "CCSD(T)": 31.19, "ZBL": 31.84, "Kr–C": 31.94, "Molière": 43.08}, {"distance_Å": 1.4, "r²SCAN": 20.16, "LDA": 18.5, "PBE0": 20.01, "ωB97M-V": 20.24, "Hartree–Fock": 22.92, "MP2": 20.2, "CCSD(T)": 20.71, "ZBL": 22.72, "Kr–C": 22.39, "Molière": 29.76}, {"distance_Å": 1.5, "r²SCAN": 13.33, "LDA": 11.63, "PBE0": 13.15, "ωB97M-V": 13.29, "Hartree–Fock": 15.72, "MP2": 13.37, "CCSD(T)": 13.66, "ZBL": 16.43, "Kr–C": 15.8, "Molière": 20.66}, {"distance_Å": 1.6, "r²SCAN": 8.694, "LDA": 7.027, "PBE0": 8.457, "ωB97M-V": 8.608, "Hartree–Fock": 10.95, "MP2": 8.708, "CCSD(T)": 8.958, "ZBL": 12.03, "Kr–C": 11.22, "Molière": 14.41}, {"distance_Å": 1.8, "r²SCAN": 3.28, "LDA": 1.787, "PBE0": 3.096, "ωB97M-V": 3.304, "Hartree–Fock": 5.395, "MP2": 3.41, "CCSD(T)": 3.496, "ZBL": 6.665, "Kr–C": 5.74, "Molière": 7.088}, {"distance_Å": 2.0, "r²SCAN": 0.659, "LDA": -0.624, "PBE0": 0.553, "ωB97M-V": 0.795, "Hartree–Fock": 2.046, "MP2": 1.101, "CCSD(T)": 0.86, "ZBL": 3.838, "Kr–C": 2.979, "Molière": 3.53}, {"distance_Å": 2.2, "r²SCAN": -1.045, "LDA": -1.752, "PBE0": -1.033, "ωB97M-V": -0.419, "Hartree–Fock": 0.299, "MP2": -0.636, "CCSD(T)": -0.366, "ZBL": 2.282, "Kr–C": 1.564, "Molière": 1.776}, {"distance_Å": 2.4, "r²SCAN": -1.835, "LDA": -2.472, "PBE0": -1.798, "ωB97M-V": -1.149, "Hartree–Fock": -0.524, "MP2": -1.396, "CCSD(T)": -1.149, "ZBL": 1.392, "Kr–C": 0.828, "Molière": 0.901}], "closest_approach": {"about": "The turning point of a head-on collision with that energy in the centre-of-mass frame, by interpolating each method's energies.", "values": [{"energy_eV": 1, "distance_Å": {"r²SCAN": 1.968, "LDA": 1.851, "PBE0": 1.957, "ωB97M-V": 1.977, "Hartree–Fock": 2.102, "MP2": 2.01, "CCSD(T)": 1.984, "ZBL": 2.539, "Kr–C": 2.34, "Molière": 2.369}, "formulas'_errors_in_%_of_r²SCAN's_distance": {"ZBL": 29.0, "Kr–C": 18.9, "Molière": 20.4}, "of_the_methods_but_Hartree–Fock": {"spread_in_%_of_r²SCAN's_distance": 8.1, "against_ZBL": "all stop the atoms closer together"}}, {"energy_eV": 3, "distance_Å": {"r²SCAN": 1.816, "LDA": 1.738, "PBE0": 1.806, "ωB97M-V": 1.818, "Hartree–Fock": 1.93, "MP2": 1.827, "CCSD(T)": 1.828, "ZBL": 2.093, "Kr–C": 1.998, "Molière": 2.047}, "formulas'_errors_in_%_of_r²SCAN's_distance": {"ZBL": 15.3, "Kr–C": 10.0, "Molière": 12.7}, "of_the_methods_but_Hartree–Fock": {"spread_in_%_of_r²SCAN's_distance": 5.0, "against_ZBL": "all stop the atoms closer together"}}, {"energy_eV": 10, "distance_Å": {"r²SCAN": 1.568, "LDA": 1.531, "PBE0": 1.563, "ωB97M-V": 1.566, "Hartree–Fock": 1.626, "MP2": 1.568, "CCSD(T)": 1.574, "ZBL": 1.661, "Kr–C": 1.634, "Molière": 1.702}, "formulas'_errors_in_%_of_r²SCAN's_distance": {"ZBL": 6.0, "Kr–C": 4.2, "Molière": 8.6}, "of_the_methods_but_Hartree–Fock": {"spread_in_%_of_r²SCAN's_distance": 2.8, "against_ZBL": "all stop the atoms closer together"}}, {"energy_eV": 30, "distance_Å": {"r²SCAN": 1.305, "LDA": 1.29, "PBE0": 1.304, "ωB97M-V": 1.306, "Hartree–Fock": 1.331, "MP2": 1.305, "CCSD(T)": 1.309, "ZBL": 1.317, "Kr–C": 1.317, "Molière": 1.398}, "formulas'_errors_in_%_of_r²SCAN's_distance": {"ZBL": 0.9, "Kr–C": 0.9, "Molière": 7.1}, "of_the_methods_but_Hartree–Fock": {"spread_in_%_of_r²SCAN's_distance": 1.5, "against_ZBL": "all stop the atoms closer together"}}, {"energy_eV": 100, "distance_Å": {"r²SCAN": 1.015, "LDA": 1.008, "PBE0": 1.014, "ωB97M-V": 1.016, "Hartree–Fock": 1.023, "MP2": 1.015, "CCSD(T)": 1.017, "ZBL": 0.99, "Kr–C": 0.997, "Molière": 1.079}, "formulas'_errors_in_%_of_r²SCAN's_distance": {"ZBL": -2.4, "Kr–C": -1.7, "Molière": 6.3}, "of_the_methods_but_Hartree–Fock": {"spread_in_%_of_r²SCAN's_distance": 0.9, "against_ZBL": "all stop the atoms farther apart"}}, {"energy_eV": 300, "distance_Å": {"r²SCAN": 0.737, "LDA": 0.734, "PBE0": 0.736, "ωB97M-V": 0.737, "Hartree–Fock": 0.74, "MP2": 0.736, "CCSD(T)": 0.737, "ZBL": 0.733, "Kr–C": 0.74, "Molière": 0.806}, "formulas'_errors_in_%_of_r²SCAN's_distance": {"ZBL": -0.5, "Kr–C": 0.4, "Molière": 9.4}, "of_the_methods_but_Hartree–Fock": {"spread_in_%_of_r²SCAN's_distance": 0.4, "against_ZBL": "all stop the atoms farther apart"}}, {"energy_eV": 1000, "distance_Å": {"r²SCAN": 0.508, "LDA": 0.507, "PBE0": 0.508, "ωB97M-V": 0.509, "Hartree–Fock": 0.509, "MP2": 0.508, "CCSD(T)": 0.509, "ZBL": 0.4999, "Kr–C": 0.506, "Molière": 0.539}, "formulas'_errors_in_%_of_r²SCAN's_distance": {"ZBL": -1.7, "Kr–C": -0.5, "Molière": 6.0}, "of_the_methods_but_Hartree–Fock": {"spread_in_%_of_r²SCAN's_distance": 0.3, "against_ZBL": "all stop the atoms farther apart"}}, {"energy_eV": 3000, "distance_Å": {"r²SCAN": 0.3343, "LDA": 0.3338, "PBE0": 0.3342, "ωB97M-V": 0.3343, "Hartree–Fock": 0.3347, "MP2": 0.3344, "CCSD(T)": 0.3344, "ZBL": 0.3327, "Kr–C": 0.3354, "Molière": 0.3418}, "formulas'_errors_in_%_of_r²SCAN's_distance": {"ZBL": -0.5, "Kr–C": 0.3, "Molière": 2.3}, "of_the_methods_but_Hartree–Fock": {"spread_in_%_of_r²SCAN's_distance": 0.2, "against_ZBL": "all stop the atoms farther apart"}}]}, "momentum_transfer_cross_section": {"about": "The classical scattering integral of 1 − cos θ over the impact area, at that energy in the centre-of-mass frame, by our own quadrature. A calculated curve counts only where it's positive, so the pair's attraction is left out. The nuclear stopping is the energy that the moving atom loses to one at rest, integrated over the impact area, and so is that area times half its loss in a head-on collision. It's for the elements' mean masses, and leaves out electronic stopping.", "values": [{"energy_eV": 100, "area_Å²": {"r²SCAN": 3.84, "LDA": 3.79, "PBE0": 3.83, "ωB97M-V": 3.84, "Hartree–Fock": 3.92, "MP2": 3.84, "CCSD(T)": 3.85, "ZBL": 3.68, "Kr–C": 3.73, "Molière": 4.31}, "formulas'_errors_in_%_of_r²SCAN's_area": {"ZBL": -4.1, "Kr–C": -2.8, "Molière": 12.3}, "nuclear_stopping": {"Al on Zr": {"energy_in_the_laboratory_eV": 130, "eV_Å²": {"r²SCAN": 175.0, "ZBL": 168.0}}, "Zr on Al": {"energy_in_the_laboratory_eV": 438, "eV_Å²": {"r²SCAN": 592.0, "ZBL": 568.0}}}}, {"energy_eV": 300, "area_Å²": {"r²SCAN": 2.17, "LDA": 2.15, "PBE0": 2.17, "ωB97M-V": 2.18, "Hartree–Fock": 2.2, "MP2": 2.17, "CCSD(T)": 2.18, "ZBL": 2.09, "Kr–C": 2.13, "Molière": 2.52}, "formulas'_errors_in_%_of_r²SCAN's_area": {"ZBL": -3.9, "Kr–C": -2.1, "Molière": 16.0}, "nuclear_stopping": {"Al on Zr": {"energy_in_the_laboratory_eV": 389, "eV_Å²": {"r²SCAN": 298.0, "ZBL": 286.0}}, "Zr on Al": {"energy_in_the_laboratory_eV": 1314, "eV_Å²": {"r²SCAN": 1010.0, "ZBL": 967.0}}}}, {"energy_eV": 1000, "area_Å²": {"r²SCAN": 1.04, "LDA": 1.03, "PBE0": 1.04, "ωB97M-V": 1.04, "Hartree–Fock": 1.04, "MP2": 1.04, "CCSD(T)": 1.04, "ZBL": 1.02, "Kr–C": 1.04, "Molière": 1.21}, "formulas'_errors_in_%_of_r²SCAN's_area": {"ZBL": -1.9, "Kr–C": 0.3, "Molière": 17.0}, "nuclear_stopping": {"Al on Zr": {"energy_in_the_laboratory_eV": 1296, "eV_Å²": {"r²SCAN": 474.0, "ZBL": 465.0}}, "Zr on Al": {"energy_in_the_laboratory_eV": 4381, "eV_Å²": {"r²SCAN": 1600.0, "ZBL": 1570.0}}}}, {"energy_eV": 3000, "area_Å²": {"r²SCAN": 0.488, "LDA": 0.486, "PBE0": 0.487, "ωB97M-V": 0.488, "Hartree–Fock": 0.489, "MP2": 0.488, "CCSD(T)": 0.488, "ZBL": 0.476, "Kr–C": 0.486, "Molière": 0.53}, "formulas'_errors_in_%_of_r²SCAN's_area": {"ZBL": -2.5, "Kr–C": -0.3, "Molière": 8.7}, "nuclear_stopping": {"Al on Zr": {"energy_in_the_laboratory_eV": 3887, "eV_Å²": {"r²SCAN": 668.0, "ZBL": 651.0}}, "Zr on Al": {"energy_in_the_laboratory_eV": 13143, "eV_Å²": {"r²SCAN": 2260.0, "ZBL": 2200.0}}}}]}, "electronic_states": {"about": "In r²SCAN. The screening is the energy as a share of the bare nuclei's repulsion. The spin is the excess of electrons with one spin over those with the other, or 2S. Where S² is well over S(S + 1), the determinant mixes several spin states, and its spin needn't be the true ground state's. Other methods' spins are given where their lowest configuration's differs. A dipole is positive if the second atom's end is. The next configuration's energy is over the lowest's, and is given only where one that was run lies within 1 eV. It has to differ in its numbers of σ, π, δ or φ electrons, or of doubly filled orbitals.", "values": [{"distance_Å": 0.2, "screening": 0.26, "electrons": "23 σ, 22 π, 8 δ", "spin": 3, "S²": 3.75, "highest_filled_level_eV": -2.8, "dipole_D": -1.66, "next_configuration_eV": 0.69, "starts_tried": 12}, {"distance_Å": 0.25, "screening": 0.2, "electrons": "22 σ, 23 π, 8 δ", "spin": 1, "S²": 0.75, "highest_filled_level_eV": -3.84, "dipole_D": 0.6, "starts_tried": 9}, {"distance_Å": 0.3, "screening": 0.156, "electrons": "22 σ, 23 π, 8 δ", "spin": 1, "S²": 0.75, "highest_filled_level_eV": -3.79, "dipole_D": 0.98, "starts_tried": 8}, {"distance_Å": 0.35, "screening": 0.125, "electrons": "22 σ, 23 π, 8 δ", "spin": 1, "S²": 0.75, "highest_filled_level_eV": -3.3, "dipole_D": 1.76, "starts_tried": 10}, {"distance_Å": 0.4, "screening": 0.103, "electrons": "22 σ, 23 π, 8 δ", "spin": 1, "S²": 0.75, "highest_filled_level_eV": -2.87, "dipole_D": 2.65, "starts_tried": 11}, {"distance_Å": 0.45, "screening": 0.0855, "electrons": "22 σ, 23 π, 8 δ", "spin": 1, "S²": 0.75, "highest_filled_level_eV": -2.36, "dipole_D": 3.34, "spin_in_other_methods": {"Hartree–Fock": 3}, "next_configuration_eV": 0.69, "starts_tried": 13}, {"distance_Å": 0.5, "screening": 0.0703, "electrons": "23 σ, 22 π, 8 δ", "spin": 3, "S²": 3.76, "highest_filled_level_eV": -4.14, "dipole_D": 3.04, "starts_tried": 13}, {"distance_Å": 0.6, "screening": 0.0471, "electrons": "24 σ, 21 π, 8 δ", "spin": 1, "S²": 0.76, "highest_filled_level_eV": -3.54, "dipole_D": 4.81, "spin_in_other_methods": {"Hartree–Fock": 3}, "next_configuration_eV": 0.31, "starts_tried": 17}, {"distance_Å": 0.7, "screening": 0.0331, "electrons": "24 σ, 21 π, 8 δ", "spin": 1, "S²": 0.76, "highest_filled_level_eV": -3.41, "dipole_D": 5.06, "spin_in_other_methods": {"Hartree–Fock": 3}, "next_configuration_eV": 0.69, "starts_tried": 15}, {"distance_Å": 0.8, "screening": 0.0246, "electrons": "24 σ, 21 π, 8 δ", "spin": 1, "S²": 0.76, "highest_filled_level_eV": -3.43, "dipole_D": 4.64, "next_configuration_eV": 0.82, "starts_tried": 16}, {"distance_Å": 0.9, "screening": 0.0187, "electrons": "24 σ, 22 π, 7 δ", "spin": 3, "S²": 3.79, "highest_filled_level_eV": -3.92, "dipole_D": 3.6, "next_configuration_eV": 0.87, "starts_tried": 17}, {"distance_Å": 1.0, "screening": 0.0142, "electrons": "24 σ, 23 π, 6 δ", "spin": 3, "S²": 3.86, "highest_filled_level_eV": -2.94, "dipole_D": 3.19, "spin_in_other_methods": {"Hartree–Fock": 5}, "next_configuration_eV": 0.06, "starts_tried": 24}, {"distance_Å": 1.1, "screening": 0.0104, "electrons": "24 σ, 23 π, 6 δ", "spin": 3, "S²": 3.82, "highest_filled_level_eV": -3.2, "dipole_D": 2.94, "spin_in_other_methods": {"ωB97M-V": 1, "Hartree–Fock": 5, "MP2": 1, "CCSD(T)": 1}, "next_configuration_eV": 0.16, "starts_tried": 24}, {"distance_Å": 1.2, "screening": 0.00749, "electrons": "24 σ, 24 π, 5 δ", "spin": 1, "S²": 0.77, "highest_filled_level_eV": -3.49, "dipole_D": 3.1, "next_configuration_eV": 0.57, "starts_tried": 20}, {"distance_Å": 1.3, "screening": 0.00532, "electrons": "24 σ, 24 π, 5 δ", "spin": 1, "S²": 0.77, "highest_filled_level_eV": -3.2, "dipole_D": 3.42, "next_configuration_eV": 0.66, "starts_tried": 20}, {"distance_Å": 1.4, "screening": 0.00377, "electrons": "24 σ, 24 π, 5 δ", "spin": 1, "S²": 0.77, "highest_filled_level_eV": -3.04, "dipole_D": 3.73, "next_configuration_eV": 0.34, "starts_tried": 18}, {"distance_Å": 1.5, "screening": 0.00267, "electrons": "24 σ, 24 π, 5 δ", "spin": 1, "S²": 0.77, "highest_filled_level_eV": -2.94, "dipole_D": 3.98, "next_configuration_eV": 0.09, "starts_tried": 18}, {"distance_Å": 1.6, "screening": 0.00186, "electrons": "25 σ, 24 π, 4 δ", "spin": 1, "S²": 0.77, "highest_filled_level_eV": -3.62, "dipole_D": 2.54, "next_configuration_eV": 0.13, "starts_tried": 20}, {"distance_Å": 1.8, "screening": 0.000788, "electrons": "25 σ, 24 π, 4 δ", "spin": 1, "S²": 0.77, "highest_filled_level_eV": -3.76, "dipole_D": 1.65, "spin_in_other_methods": {"Hartree–Fock": 5}, "next_configuration_eV": 0.43, "starts_tried": 15}, {"distance_Å": 2.0, "screening": 0.000176, "electrons": "25 σ, 24 π, 4 δ", "spin": 1, "S²": 0.81, "highest_filled_level_eV": -3.88, "dipole_D": 1.27, "spin_in_other_methods": {"Hartree–Fock": 5}, "next_configuration_eV": 0.04, "starts_tried": 18}, {"distance_Å": 2.2, "screening": -0.000307, "electrons": "26 σ, 22 π, 5 δ", "spin": 5, "S²": 8.76, "highest_filled_level_eV": -3.8, "dipole_D": 2.07, "next_configuration_eV": 0.32, "starts_tried": 25}, {"distance_Å": 2.4, "screening": -0.000588, "electrons": "26 σ, 22 π, 5 δ", "spin": 5, "S²": 8.76, "highest_filled_level_eV": -3.78, "dipole_D": 2.43, "next_configuration_eV": 0.56, "starts_tried": 22}]}, "convergence_with_the_basis": [{"distance_Å": 0.35, "r²SCAN_eV": {"double_zeta": 2700.8, "triple_zeta": 2679.6, "quadruple_zeta": 2677.3}, "triple_over_quadruple_in_%": 0.1}, {"distance_Å": 0.7, "r²SCAN_eV": {"double_zeta": 356.1, "triple_zeta": 354.1, "quadruple_zeta": 353.6}, "triple_over_quadruple_in_%": 0.1}, {"distance_Å": 1.3, "r²SCAN_eV": {"double_zeta": 30.76, "triple_zeta": 30.65, "quadruple_zeta": 30.6}, "triple_over_quadruple_in_%": 0.1}, {"distance_Å": 1.8, "r²SCAN_eV": {"double_zeta": 3.243, "triple_zeta": 3.28, "quadruple_zeta": 3.285}, "triple_over_quadruple_in_%": -0.1}], "against_VASP": {"about": "How close VASP's PAW files can come. These are other runs than those above: r²SCAN without spin and with Fermi smearing of 0.3 eV, for the pair and its atoms, so that both codes treat spin and occupations alike. The values are free energies. VASP had its PBE-made files, a cubic box of 11 Å and the stated cutoff. Its error is against PySCF with all electrons, and includes those of its frozen cores, its overlapping spheres, its cutoff and its box, and that of PySCF's basis. The box's reached 3.5% in tests with Cs, at 3 eV. VASP's error is given as a percentage only where the all-electron repulsion is over 3 eV. A null is a run that didn't converge or finish, as VASP's may not where its spheres overlap far.", "values": [{"distance_Å": 0.8, "all_electrons_eV": 229.3, "VASP_eV": {"Al and Zr_sv at 400 eV": 112.7, "Al_sv_GW and Zr_sv_GW at 900 eV": null}, "error_in_%": {"Al and Zr_sv at 400 eV": -50.8}}, {"distance_Å": 0.9, "all_electrons_eV": 155.7, "VASP_eV": {"Al and Zr_sv at 400 eV": 86.22, "Al_sv_GW and Zr_sv_GW at 900 eV": null}, "error_in_%": {"Al and Zr_sv at 400 eV": -44.6}}, {"distance_Å": 1.0, "all_electrons_eV": 106.0, "VASP_eV": {"Al and Zr_sv at 400 eV": 70.38, "Al_sv_GW and Zr_sv_GW at 900 eV": 112.7}, "error_in_%": {"Al and Zr_sv at 400 eV": -33.6, "Al_sv_GW and Zr_sv_GW at 900 eV": 6.3}}, {"distance_Å": 1.1, "all_electrons_eV": 70.61, "VASP_eV": {"Al and Zr_sv at 400 eV": 57.14, "Al_sv_GW and Zr_sv_GW at 900 eV": 73.43}, "error_in_%": {"Al and Zr_sv at 400 eV": -19.1, "Al_sv_GW and Zr_sv_GW at 900 eV": 4.0}}, {"distance_Å": 1.2, "all_electrons_eV": 46.27, "VASP_eV": {"Al and Zr_sv at 400 eV": 41.29, "Al_sv_GW and Zr_sv_GW at 900 eV": 47.28}, "error_in_%": {"Al and Zr_sv at 400 eV": -10.8, "Al_sv_GW and Zr_sv_GW at 900 eV": 2.2}}, {"distance_Å": 1.3, "all_electrons_eV": 30.12, "VASP_eV": {"Al and Zr_sv at 400 eV": 28.34, "Al_sv_GW and Zr_sv_GW at 900 eV": 30.54}, "error_in_%": {"Al and Zr_sv at 400 eV": -5.9, "Al_sv_GW and Zr_sv_GW at 900 eV": 1.4}}, {"distance_Å": 1.4, "all_electrons_eV": 19.54, "VASP_eV": {"Al and Zr_sv at 400 eV": 18.99, "Al_sv_GW and Zr_sv_GW at 900 eV": 19.75}, "error_in_%": {"Al and Zr_sv at 400 eV": -2.8, "Al_sv_GW and Zr_sv_GW at 900 eV": 1.1}}, {"distance_Å": 1.5, "all_electrons_eV": 12.61, "VASP_eV": {"Al and Zr_sv at 400 eV": 12.47, "Al_sv_GW and Zr_sv_GW at 900 eV": 12.72}, "error_in_%": {"Al and Zr_sv at 400 eV": -1.1, "Al_sv_GW and Zr_sv_GW at 900 eV": 0.9}}, {"distance_Å": 1.6, "all_electrons_eV": 7.98, "VASP_eV": {"Al and Zr_sv at 400 eV": 7.969, "Al_sv_GW and Zr_sv_GW at 900 eV": 8.027}, "error_in_%": {"Al and Zr_sv at 400 eV": -0.1, "Al_sv_GW and Zr_sv_GW at 900 eV": 0.6}}, {"distance_Å": 1.8, "all_electrons_eV": 2.623, "VASP_eV": {"Al and Zr_sv at 400 eV": 2.639, "Al_sv_GW and Zr_sv_GW at 900 eV": 2.628}}, {"distance_Å": 2.0, "all_electrons_eV": 0.011, "VASP_eV": {"Al and Zr_sv at 400 eV": 0.026, "Al_sv_GW and Zr_sv_GW at 900 eV": 0.015}}]}, "notes_on_the_results": {"doubts": ["At 1.5, 1.6, 1.8 Å a coupled-cluster amplitude is over 0.25, so one determinant describes the pair poorly, and MP2 and CCSD(T) are less sure there."]}, "run_times": ["a free atom's levels in PySCF, in r²SCAN and then Hartree–Fock, to choose its frozen core, 2 runs (1 atoms): 2 to 7 s each on 16 vCPUs (AMD EPYC).", "all-electron runs of a free atom in PySCF: a search of its configurations in r²SCAN, and then LDA, PBE0, ωB97M-V, Hartree–Fock, MP2 and CCSD(T), 2 runs (1 atoms): 10 to 186 s each on 16 vCPUs (AMD EPYC, Intel Xeon).", "all-electron runs of the pair at each distance in PySCF: a search of its configurations in r²SCAN, and then LDA, PBE0, ωB97M-V, Hartree–Fock, MP2 and CCSD(T) (2 atoms): 2,553 s on 32 vCPUs (AMD EPYC).", "a search of the pair's configurations, in all-electron Hartree–Fock in PySCF (2 atoms): 2,010 s on 16 vCPUs (Intel Xeon).", "all-electron runs of a free atom in PySCF, from each high-spin filling of its s and d orbitals: r²SCAN, LDA, PBE0, ωB97M-V, Hartree–Fock, MP2 and CCSD(T) (1 atoms): 259 s on 16 vCPUs (AMD EPYC).", "all-electron r²SCAN single points without spin in PySCF, of the pair and its atoms (2 atoms): 72 s on 16 vCPUs (Intel Xeon)."]}